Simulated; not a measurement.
{"formula": "Ti2V4C3P3", "space_group": "C2/c", "property": "orbital make-up of the electronic states", "method": {"name": "r²SCAN, with Löwdin's projections of the states", "program": "our DFT code", "known_error": "In our tests on 61 crystals, our DFT code and VASP agreed within 0.05 eV on a centre and 1 point on a share nine times in ten, but another choice of orbitals often changes a share by 10 to 60% of itself, and typically moves a centre by 0.1 eV, or by 0.3 for an early metal's d and 0.7 for a metal's p."}, "notes": ["Our DFT code projects the states on free atoms' orbitals, made orthogonal by Löwdin's method, and our own script averages over energy, so counts and shares are approximate.", "A shell's centre is the mean energy of the middle 80% of its filled states, over all its element's atoms, and its marks are the means around their 10% and 90% points. Its count includes its share of the bonds, so a formally empty shell has one too.", "Energies are from the Fermi level, and states are counted down to −17 eV. A shell may have gaps between its marks, so its centre is a mean and needn't be a level. Weight in a distant band can pull a mark far out, and the centre too.", "Densities of states are of both spins, and are converged to about 5%, except beside narrow peaks and in dips. Those at the Fermi level are averaged over about 0.1 eV, so beside a steep edge they take in its tail.", "The rest of the states lies in shells that aren't named, such as most elements' outer s, or in no orbital, as between the atoms. Most metals' empty p shells aren't projected on, so their neighbours' counts and shares take in part of that weight."], "values": {"filled_shells": {"Ti 3d": {"electrons_per_atom": 2.9, "centre_eV": -3.15, "lower_mark_eV": null, "upper_mark_eV": -0.7}, "V 3d": {"electrons_per_atom": 3.9, "centre_eV": -2.95, "lower_mark_eV": -7.1, "upper_mark_eV": -0.6}, "C 2p": {"electrons_per_atom": 3.3, "centre_eV": -4.19, "lower_mark_eV": -5.9, "upper_mark_eV": -2.8}, "P 3p": {"electrons_per_atom": 3.7, "centre_eV": -4.07, "lower_mark_eV": -6.7, "upper_mark_eV": -1.5}}, "states_at_the_fermi_level_per_eV_per_atom": 0.32, "mean_states_per_eV_per_atom_in_ranges_from_the_fermi_level": {"−1.5 to 0 eV": 0.44, "−0.3 to 0 eV": 0.3, "0 to 0.3 eV": 0.38, "0 to 1.5 eV": 0.72}, "shares_at_the_fermi_level_percent": {"V 3d": 70, "Ti 3d": 18, "P 3p": 6, "C 2p": 4, "the rest": 3}, "states_at_the_fermi_level_per_eV_per_atom_of_its_element": {"Ti 3d": 0.34, "V 3d": 0.66, "C 2p": 0.046, "P 3p": 0.071}}, "structure": {"cell": {"a": 9.306, "b": 5.378, "c": 11.45, "beta": 105.7}, "sites": [["Ti", "8f", 0.0484, 0.0829, 0.8967], ["V", "8f", 0.1158, 0.4154, 0.0968], ["V", "8f", 0.2183, 0.4172, 0.4033], ["C", "4c", 0.25, 0.25, 0], ["C", "8f", 0.0842, 0.253, 0.5], ["P", "4e", 0, 0.5724, 0.25], ["P", "8f", 0.1722, 0.089, 0.2498]], "relaxed_in": "r²SCAN", "starting_structure": "a calculated one from the Open Quantum Materials Database"}, "ground_state": {"method": "r²SCAN", "program": "our DFT code", "energy_above_hull_meV_per_atom": 0, "magnetic_order": "none"}, "notes_on_the_results": {"notes": ["Part of Ti 3d lies far down, among the s bands, which pull its lower mark down to −8.3 eV, so that isn't given as a value.", "Within 1.5 eV of the Fermi level the density of states, per eV and atom and averaged over about 0.1 eV, is highest (1.06) at +1.45 eV. Within 1.5 eV of the Fermi level it is lowest (0.23) at −0.35 eV."]}, "run_times": {"this_property": ["Our DFT code, r²SCAN single point with density of states (24 atoms, 256 k-points, 1,176-point k-mesh for the density of states): 55 s on 16 vCPUs (AMD EPYC)."]}}